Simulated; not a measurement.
{"formula": "YRuIrSi2", "space_group": "I-4m2", "property": "Mössbauer parameters", "of": {"nucleus": "193Ir"}, "method": {"name": "r²SCAN", "program": "dft", "known_error": "These runs use's own PAW data, which differ from the ground state's."}, "notes": ["Spin–orbit coupling is left out, which can move the gradients at and beside Ir. In our tests it moved some heavy elements' by next to nothing, and Bi's in Bi₂Se₃ by over half."], "values": {"sites": {"Ir": {"isomer_shift_mm_per_s": 0.15, "quadrupole_splitting_mm_per_s": 1.65, "Vzz_1e21_V_per_m2": 10.7, "asymmetry": 0, "Vzz_axis": "along c"}}}, "structure": {"cell": {"a": 4.116, "c": 9.71}, "sites": [["Y", "2a", 0, 0, 0], ["Ru", "2c", 0, 0.5, 0.25], ["Ir", "2d", 0, 0.5, 0.75], ["Si", "4e", 0, 0, 0.3724]], "relaxed_in": "r²SCAN", "starting_structure": "a calculated one from the Open Quantum Materials Database"}, "ground_state": {"method": "r²SCAN", "program": "dft", "energy_above_hull_meV_per_atom": 0, "magnetic_order": "none"}, "notes_on_the_results": {"notes": ["The parameters are for atoms at rest. Velocities are for the γ ray of 73 keV. The splitting has the sign of eQVzz, for the ground level's tabulated quadrupole moment Q of +751 mb (Stone, IAEA, INDC(NDS)-0833, 2021).", "By Löwdin's projections in the DFT code, Ir's d orbitals hold 8.10 electrons, and dxy + dx²−y² − (dxz + dyz)/2 − dz² is −0.14, with z along the axis of Vzz. These counts move charge from anions to cations, so they compare only between sites with like neighbours, and to about 0.03 electron. A positive imbalance makes Vzz more positive, but uneven p orbitals, which aren't counted, often outweigh it.", "The isomer shift is against Ir metal, from the density at the nucleus by a straight line that is fitted to the measured shifts of 7 sites. So few sites make the known error itself unsure, and five of them are complex ions, which we calculated in salts of our own choice."]}, "run_times": {"this_property": ["r²SCAN single point with electric field gradients (5 atoms, 4,800 k-points): 27 s on 4 vCPUs (Intel Xeon).", "r²SCAN single point with electric field gradients on a coarser k-mesh as a check (5 atoms, 2,304 k-points): 16 s on 4 vCPUs (Intel Xeon).", "r²SCAN single point (5 atoms, 1,125 k-points): 14 s on 4 vCPUs (AMD EPYC).", "Together these used 3.8 vCPU-minutes."]}}